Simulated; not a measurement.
{"formula": "Ba4Zn2Al3", "space_group": "C2/m", "property": "electric field gradients and quadrupole couplings", "method": {"name": "r²SCAN", "program": "dft", "known_error": "These runs use the DFT code's usual PAW data, as the ground state did."}, "notes": ["The gradients are for atoms at rest. Vzz is the tensor's principal value of largest size. A coupling is the size of eQVzz/h, for the isotope's tabulated quadrupole moment Q (Stone, IAEA, INDC(NDS)-0833, 2021). A site's number counts its element's sites in the structure's order.", "The gradients are those of the magnetic state, whose order, uneven filling of the orbitals or slight distortion can give a site a gradient or an asymmetry that the structure's symmetry forbids. Where it makes a site's atoms differ, the largest is given. An NQR line leaves out the hyperfine field of that order, which would split it."], "caution": "Some of these results are doubtful; see the notes after them.", "values": {"sites": {"Ba1": {"Vzz_1e21_V_per_m2": 9.62, "asymmetry": 0.3, "isotope": "137Ba", "quadrupole_coupling_size_MHz": 54.9, "highest_NQR_line_MHz": 27.8}, "Ba2": {"Vzz_1e21_V_per_m2": 8.5, "asymmetry": 0.52, "isotope": "137Ba", "quadrupole_coupling_size_MHz": 48.5, "highest_NQR_line_MHz": 25.3}, "Zn": {"Vzz_1e21_V_per_m2": -3.93, "asymmetry": 0.32, "isotope": "67Zn", "quadrupole_coupling_size_MHz": 11.6, "highest_NQR_line_MHz": 3.41}, "Al1": {"Vzz_1e21_V_per_m2": 1.97, "asymmetry": 0.91, "Vzz_axis": "at 80° to its shortest bond (to Al)", "isotope": "27Al", "quadrupole_coupling_size_MHz": 6.97, "highest_NQR_line_MHz": 1.87}, "Al2": {"Vzz_1e21_V_per_m2": 0.89, "asymmetry": 0.37, "Vzz_axis": "at 60° to its shortest bond (to Zn)", "isotope": "27Al", "quadrupole_coupling_size_MHz": 3.17, "highest_NQR_line_MHz": 0.928}}}, "structure": {"cell": {"a": 17.439, "b": 4.34, "c": 8.005, "beta": 106.06}, "sites": [["Ba", "4i", 0.2418, 0, 0.1975], ["Ba", "4i", 0.4208, 0, 0.6069], ["Zn", "4i", 0.4137, 0, 0.0413], ["Al", "2a", 0, 0, 0], ["Al", "4i", 0.088, 0, 0.7726]], "relaxed_in": "r²SCAN", "starting_structure": "a calculated one from the Alexandria database"}, "ground_state": {"method": "r²SCAN", "program": "dft", "energy_above_hull_meV_per_atom": 50, "magnetic_order": "antiferromagnetic"}, "notes_on_the_results": {"notes": ["At Al2, a coarser mesh of k-points changes the gradient by 9%.", "At Ba1, Ba2 and Zn, a coarser mesh of k-points may change the gradient by up to a quarter, or by 0.04 × 10²¹ V/m² where it is small.", "Where the asymmetry is near 1, Vzz's sign and axis say little.", "The remaining notes are on the crystal's structure and ground state.", "Only some starts reach its moments, and DFT often gives such a metal moments that the real one lacks, so this one's may not be real."]}, "run_times": {"this_property": ["r²SCAN single point with electric field gradients (18 atoms, 400 k-points, spin-polarised): 3.0 min on 16 vCPUs (Intel Xeon).", "r²SCAN single point with electric field gradients on a coarser k-mesh as a check (18 atoms, 180 k-points, spin-polarised): 2.1 min on 16 vCPUs (Intel Xeon).", "Together these used 82 vCPU-minutes."]}}